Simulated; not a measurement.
{"formula": "Cd4As2I3", "space_group": "Pa-3", "property": "relaxed structure and ground state", "method": {"name": "r²SCAN+D3", "program": "dft", "in_general": "The crystal is relaxed with density functional theory in a plane-wave PAW code, using r²SCAN+D3, with spin. That is r²SCAN, a meta-GGA functional, with the D3(BJ) correction for dispersion forces. DFT starts from a learned potential's guess (PET-MAD or PET-OMat) where that lies near the starting structure, and from the starting structure too where the guess goes far. A few collinear magnetic orders are tried wherever a moment survives, and the relaxation keeps the starting symmetry unless such an order lowers it. All this is at 0 K, for perfectly ordered crystals, without zero-point energy, spin–orbit coupling or a Hubbard U. D3 adds an attraction between pairs of atoms, whose strength goes by their elements and their numbers of neighbours. It is used with Becke–Johnson damping and without its three-body term. D4 has one, but its pair terms differ too, since they depend on charges and have other fitted numbers. In the binding between layers, chains or molecules, that difference outweighed the triples in about half of 38 crystals that we compared. For some elements the pairs' strength can change abruptly with the number of neighbours, which put steps of up to 75 meV per atom in the energies of their measured crystals as we scaled the cells. Such steps turned up with Cr, Mn, Fe, Co, Ni, Ge, Mo, Tc, Ru, Pd, In, Sn, W, Re, Tl and Pb, though seldom with some of them.", "caveats": ["Spin–orbit coupling, which is left out, may narrow this gap. In our tests on 207 iodides, pooled over methods from PBE and r²SCAN to hybrids and G₀W₀, it took 0.2 eV off the gap in the median, and up to 0.5."]}, "values": {"volume_Å3_per_atom": 30.72, "density_g_per_cm3": 5.89, "formation_energy_eV_per_atom": -0.452, "band_gap_eV": 1.85, "least_direct_gap_eV": 1.86, "magnetic_order": "none"}, "structure": {"cell": {"a": 13.029}, "sites": [["Cd", "8c", 0.218, 0.218, 0.218], ["Cd", "24d", 0.0001, 0.2441, 0.5336], ["As", "8c", 0.1037, 0.1037, 0.1037], ["As", "8c", 0.4465, 0.4465, 0.4465], ["I", "24d", 0.0619, 0.7419, 0.6874]], "relaxed_in": "r²SCAN+D3", "starting_structure": "a measured one from the Crystallography Open Database", "before_relaxation": {"space_group": "Pa-3", "cell": {"a": 12.993}, "sites": [["Cd", "8c", 0.2176, 0.2176, 0.2176], ["Cd", "24d", 0.0048, 0.2417, 0.5341], ["As", "8c", 0.1033, 0.1033, 0.1033], ["As", "8c", 0.4467, 0.4467, 0.4467], ["I", "24d", 0.0631, 0.7433, 0.6862]]}}, "measured": ["Measured at an unlisted temperature: a = 12.993 Å (Gallay et al., Acta Crystallographica B, 1975; COD 1001624). The relaxed volume is 0.8% larger. In the measured cell, the relaxed fractional coordinates put every atom within 0.07 Å of its measured place."], "notes_on_the_results": {"notes": ["Relaxed Cd₄As₂I₃: space group Pa-3, 72 atoms in the primitive cell, 30.72 Å³ per atom, 5.89 g/cm³", "Neighbours: Cd1 has 1 As at 2.58 Å and 3 I at 2.94 Å [CdAsI₃, with angles of 89 and 126°]. Cd2 has 2 As at 2.57 and 2.59 Å (148° apart) and 4 I at 3.00 to 3.72 Å. As1 has 4 Cd (3 at 2.57 and 1 at 2.58 Å). As2 has 1 As at 2.41 Å and 3 Cd at 2.59 Å. I has 5 Cd at 2.94 to 3.72 Å. The shortest Cd–Cd distance is 3.75 Å.", "Formation energy: −0.452 eV per atom, from hcp Cd (space group P6_3/mmc), grey As (space group R-3m) and solid I₂ (space group Cmce).", "Magnetism: no moments survive from a start with parallel spins.", "Band gap (r²SCAN+D3): 1.85 eV, indirect, from a point near k = (0.33, 0, 0) to Γ. At their nearest, the two edges' k-points lie 0.16 Å⁻¹ apart. The least direct gap is 1.86 eV, at Γ. Spin–orbit coupling, which is left out, may narrow this gap. In our tests on 207 iodides, pooled over methods from PBE and r²SCAN to hybrids and G₀W₀, it took 0.2 eV off the gap in the median, and up to 0.5. Here k is in the reciprocal axes of the conventional cell."]}, "run_times": {"this_calculation": ["The learned potential PET-MAD, first guess at the structure, which DFT may not use (72 atoms): 12 s on 4 vCPUs (Intel Xeon).", "r²SCAN+D3 single point, 2 runs (72 atoms): 31 s (3×3×3 k-mesh) and 36 s (4 k-points, spin-polarised) on 16 vCPUs (AMD EPYC).", "r²SCAN+D3 relaxation (72 atoms, 4 k-points, 6 steps): 67 s on 16 vCPUs (Intel Xeon).", "r²SCAN+D3 single point with band energies, 2 runs (72 atoms, 4 k-points): 49 s (bands at 7 k-points) and 85 s (bands at 25 k-points) on 16 vCPUs.", "s-dftd3, D3 dispersion energies at several volumes (72 atoms): 1 s on 4 vCPUs (Intel Xeon).", "Together these used 72 vCPU-minutes."]}}